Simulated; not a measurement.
{"title": "Selective deposition: binding and first reactions of MoO₂Cl₂ [dichlorodioxomolybdenum] on bare Rh(111)", "notation": "A star marks what is bound to the surface.", "series": [{"series": "Selective deposition: MoO₂Cl₂ [dichlorodioxomolybdenum] on each surface", "what_changes": "the surface"}, {"series": "Selective deposition: each precursor on bare Rh(111)", "what_changes": "the precursor"}], "method": {"slab": "The slab was cut from the bulk crystal, with 4 atomic layers. The lowest 2 are held at the bulk's places. For this record DFT relaxed all but the 32 held atoms of the slab's 64 (Rh₆₄), in a periodic cell of 10.71 by 10.71 Å at 120° (0.99 nm²) that is 25 Å high.", "dft": "Plane-wave PAW DFT, with a cutoff of 540 eV (around which the plane waves fade out), a 3×3 mesh of k-points centred on Γ, Gaussian smearing of 0.2 eV and a dipole correction. Each gas is one molecule in a box, at the same cutoff. Structures were converged on r²SCAN+rVV10's own forces, to 0.03 eV/Å unless a doubt says otherwise, by our optimiser, in which a learned potential only chooses the next point. Each energy is then a single point with a search for lower electronic states, magnetic ones included. That search keeps the slab's magnetic order. The values in optB88-vdW, rev-vdW-DF2 and RPBE are such single points on r²SCAN+rVV10's structures, and not those methods' own minima or saddles. RPBE has no dispersion term, so can put a state that dispersion binds, as it does a large adsorbed molecule, far too high.", "search_for_poses": "Poses of the whole molecule were proposed by the learned potential PET-MAD-S 1.6.0 and another learned potential, from 208 starts and by brief heating. DFT relaxed 7 of the lowest. The bound state is the lowest that stayed whole, of those and of the reactions' own starts, and a lower one may exist.", "search_for_reactions": "The sorts of reaction were chosen by rule, from the molecule's groups and the face's sites. Each was searched with the potential PET-MAD (PET-MAD-S 1.6, learned from r²SCAN without spin), with D3(BJ) added, from many docked starts at a few sites of each kind and from the lowest poses, by climbing from half-made bonds and by driving them. DFT followed the likeliest paths of the likeliest sorts, going by their tops and by how firmly their products are held. A product is its own path's, where one was joined, and a lower one may lie at another site. A saddle has a negative curvature in DFT, and was followed down on both sides. No barrier was searched for between the gas, the bound state and a path's own start. A lower path, or another reaction altogether, may exist.", "warnings": "The optimiser's points go through the program's interface for dynamics, which can warn of a trajectory's energy whenever the search jumps to an unrelated structure. A real change of electronic state at a given structure shows against its single point, and is then listed as a doubt.", "states": "All of these are r²SCAN+rVV10's, unless a key names another method. An atom's number is its place in the cell, and a bonded neighbour is any atom within about 1.3 times the sum of the covalent radii, which at a saddle can be a mere contact. Energies count from the surface before the step, with any arriving gas far away. An imaginary wavenumber is from DFT's curvature along a direction that the optimiser's model gave, so its size is a lower limit. Atoms' moments are Hirshfeld's. Where a molecule has no bound empty level, its LUMO is a state of its box. A d band's centre is taken from 10 eV below the Fermi level to 5 eV above. The dipole is the whole cell's, and is positive where its positive end is on top. Positions are those of the molecule and the atoms that hold it, with the vacuum along +z."}, "known_errors": ["This method's transition states missed our check against measurements: r²SCAN+rVV10 put 18 of 19, mostly of small molecules on silicon and metals, lower against the gas than experiments do, and was off by 0.38 eV on average (76% of their mean size, or 3.7 decades in a rate at 250 °C), and rev-vdW-DF2 by 0.30 eV (59%). A second check judged r²SCAN+rVV10's mean errors by pass marks that we fixed beforehand. Its measurements are mostly of small molecules, and its desorptions mostly of weakly bound ones, near 200 K. The 55 free-energy barriers to desorption from metals were 22% off, mostly too high, which passes, but is no better than guessing one value for all (rev-vdW-DF2 was 30% off, mostly too low, and misses). Without Au and Ag r²SCAN+rVV10's error is 32%, which would miss. The 31 on bare oxides and graphite were 18% off, which passes (rev-vdW-DF2 was 29% off, and misses). The 20 prefactors of desorption were 1.5 decades off, mostly too high, which only just passes, but is no better than guessing one value for all. The 16 free-energy barriers to a first reaction on metals were 26% off, mostly too low, which misses (rev-vdW-DF2 was 26% off, mostly too low, and misses). The 14 free-energy barriers to a layer's decomposition on metals were 51% off, mostly too high, which misses, and is no better than guessing one value for all (rev-vdW-DF2 was 50% off, and misses). The worst was four times too high, in a perfect layer that left its fragments no free site, and 3 more layers gave no value. The 10 chances that a precursor reacts at a collision were 4.2 decades off, too high in 8, which misses, and is no better than guessing one value for all (rev-vdW-DF2 was 4.0 decades off, too high in 8, and misses). About half of those references are our estimates from the dose that saturates a face, whereas the calculation is for its best site. The 12 chances that H₂ or CH₄ reacts at a collision with a metal were 1.6 decades off, too high in 12, which passes (rev-vdW-DF2 was 1.0 decades off, too high in 10, and passes). The 43 full layers' densities were 27% off, which misses. On metals the outcome was right for 42 of 43 molecules that react on heating, and 18 of 27 that leave whole, which misses. Another 5 of its slowest cases hadn't ended. No rate was checked for a precursor of Mo, Ru or Hf, on a native oxide, or for any precursor on a layer.", "In r²SCAN+rVV10, 39 bound states moved by 0.02 eV on average (1% of the binding), and by 0.2 eV at most. The tops of 34 fastest reactions moved by 0.11 eV (11% of the barrier): four were lower by 0.1 to 0.5 eV, and three were higher, the worst by 0.8 and 1.2 eV. Once a slower reaction's top fell by 0.5 eV, which made it the fastest. Both searches share their potentials and their rules for sites, so they can miss the same path.", "Outside the rates, energies are electronic ones, extrapolated to no smearing, with no zero-point, thermal or entropy terms and no spin–orbit coupling. They hold for this slab and coverage, and the slab's size wasn't varied for this case.", "The face is one ideal slab, without steps, defects or impurities other than any that its description names, and it carries one such molecule in each cell.", "These are calculated steps on ideal slabs, and no forecast of whether or where a film grows, even where the methods agree. A rule that we built on such steps called 22 of 50 published cases of selective deposition rightly (44%), where always saying “no selectivity” gets 25."], "doubts": ["Some of these results are doubtful; see the notes after them."], "binding": {"value": {"quantity": "adsorption energy, which is negative where it binds. With its sign turned it's the barrier to desorption, if none lies in the way of adsorption", "eV": {"r²SCAN+rVV10": -2.31, "optB88-vdW": -1.79, "rev-vdW-DF2": -1.8, "RPBE": -0.28}, "agreement": "The slab's 3 methods with dispersion agree on the sign, and span 0.52 eV, or 23% of r²SCAN+rVV10's value. RPBE, without dispersion, has the same sign as r²SCAN+rVV10."}, "relaxed_poses_above_the_lowest_in_r²SCAN+rVV10_eV": "0.00 (it reacted), 0.01 (it reacted), 0.04 (it reacted), 0.04 (it reacted), 0.14 (it reacted), 0.80, 0.83. These are the relaxations' own energies, before any search for a lower magnetic state.", "held_by": "3 bonds between its Mo and the face's Rh, 1 bond between its Cl and the face's Rh and 2 bonds between its O and the face's Rh", "shortest_distances_Å": {"its Mo to the face's Rh": 2.66, "its Cl to the face's Rh": 2.37, "its O to the face's Rh": 2.08}, "its_most_stretched_bond": "Mo–Cl, by 10%", "states": {"the surface alone": {"bonded_neighbours_Å": {"Rh50": "9 Rh at 2.66 to 2.68", "Rh62": "9 Rh at 2.66 to 2.68"}, "bader_charges_e": {"Rh50": -0.05, "Rh62": -0.05}, "moments_muB": {"cell": 0.5, "Rh50": -0.46, "Rh62": -0.46}, "work_function_eV": 5.22, "d_band_centres_from_the_fermi_level_eV": {"Rh50": -1.95, "Rh62": -1.95}, "cell's_moment_by_method_muB": {"r²SCAN+rVV10": 0.5, "rev-vdW-DF2": 0.0, "optB88-vdW": 0.0, "RPBE": 0.0}, "dipole_e_Å": 0.01}, "the free molecule": {"bonded_neighbours_Å": {"Mo65": "O67 1.68, O66 1.68, Cl69 2.25, Cl68 2.25"}, "bader_charges_e": {"Mo65": 2.46}, "homo_lumo_gap_eV": {"r²SCAN+rVV10": 4.18}}, "the bound molecule": {"bonded_neighbours_Å": {"Rh50": "O66 2.08, 9 Rh at 2.65 to 2.77, Mo65 2.72", "Rh62": "Cl68 2.37, Mo65 2.66, 9 Rh at 2.68 to 2.76", "Mo65": "O67 1.76, O66 1.76, Cl69 2.31, Cl68 2.47, Rh62 2.66, Rh50 2.72, Rh61 2.73"}, "bader_charges_e": {"Rh50": 0.1, "Rh62": -0.04, "Mo65": 2.12, "sum over the atoms from the gas": -0.57}, "moments_muB": {"cell": 1.16, "Rh50": -0.15, "Rh62": -0.15, "Mo65": 0.01}, "work_function_eV": 5.8, "dipole_e_Å": -0.32}}, "vibrations": {"method": "r²SCAN+rVV10, harmonic, with imaginary wavenumbers written as negative", "moving_atoms": "Cl2MoO2", "zero_point_energy_less_the_reactants_eV": -0.0, "wavenumbers_per_cm": [804, 764, 406, 380, 373, 310, 236, 190, 138, 129, 121, 78, 36, 33, 20]}, "positions_Å": "Rh50 -1.29 8.53 12.59; Rh61 -2.68 6.13 12.59; Rh62 -4.04 8.52 12.63; Mo65 -2.70 7.75 14.79; O66 -1.10 8.50 14.66; O67 -2.56 6.00 14.66; Cl68 -4.84 8.98 14.82; Cl69 -2.86 7.86 17.09"}, "notes_on_the_binding": ["In optB88-vdW the atoms' moments differ much from r²SCAN+rVV10's in the surface alone and the bound molecule.", "In rev-vdW-DF2 the atoms' moments differ much from r²SCAN+rVV10's in the surface alone and the bound molecule.", "In RPBE the atoms' moments differ much from r²SCAN+rVV10's in the surface alone and the bound molecule."], "reactions": [{"sort": "scission of its Mo–Cl bond", "equation": "MoO₂Cl₂ → MoO₂Cl* + Cl*", "reacting_bonds": {"where_the_path's_search_began": "with only the ligand brought to a Rh atom bonded to nine Rh", "bonds_to_break": ["Mo65–Cl69"], "pairs_that_the_search_drew_together": ["Cl69–Rh49"]}, "outcome": "No barrier was found along this path. DFT followed it downhill to the reacted state. It starts 0.21 eV below the reactants apart, with the gas's nearest atom 3.8 Å from one of the surface's. The product has a lower form, which a learned potential found and DFT relaxed, and the way to it wasn't calculated. The reaction energy is that form's.", "values": [{"quantity": "reaction energy with all the products on the surface, from the reactants apart", "eV": {"r²SCAN+rVV10": -3.19, "optB88-vdW": -2.56, "rev-vdW-DF2": -2.6, "RPBE": -0.95}, "agreement": "The slab's 3 methods with dispersion agree on the sign, and span 0.63 eV, or 20% of r²SCAN+rVV10's value. RPBE, without dispersion, has the same sign as r²SCAN+rVV10."}], "notes": ["In optB88-vdW the atoms' moments differ much from r²SCAN+rVV10's in the surface before the step, the path's end and the settled product.", "In rev-vdW-DF2 the atoms' moments differ much from r²SCAN+rVV10's in the surface before the step, the path's end and the settled product.", "In RPBE the atoms' moments differ much from r²SCAN+rVV10's in the surface before the step, the path's end and the settled product."], "states": [{"state": "the path's start", "is": "no minimum, but the point from which DFT's free relaxation began, as the potential's search placed it", "energy_eV": -0.21, "lengths_Å": {"Mo65–Cl69": 2.26, "Cl69–Rh49": 3.84}}, {"state": "the path's end", "is": "a minimum", "energy_eV": -3.08, "lengths_Å": {"Mo65–Cl69": 3.93, "Cl69–Rh49": 3.69}, "bonded_neighbours_Å": {"Rh49": "Mo65 2.40, 9 Rh at 2.65 to 2.77", "Mo65": "O67 1.76, O66 1.76, Cl68 2.26, Rh49 2.40, Rh54 2.76, Rh50 2.83", "Cl69": "Rh60 2.40, Rh61 2.47, Rh64 2.47"}, "bader_charges_e": {"Rh49": -0.24, "Mo65": 2.04, "Cl69": -0.41, "sum over the atoms from the gas": -0.64}, "moments_muB": {"cell": 1.41, "Rh49": -0.11, "Mo65": 0.01, "Cl69": -0.03}, "work_function_eV": 5.46, "dipole_e_Å": -0.13, "other_bonds_since_the_reactants": "Rh49–Mo65, Rh50–Mo65, Rh50–O67, Rh54–Mo65, Rh54–O66, Rh60–Cl69, Rh61–Cl69 and Rh64–Cl69 formed"}, {"state": "the settled product", "bonded_neighbours_Å": {"Rh49": "Mo65 2.39, 9 Rh at 2.63 to 2.78", "Mo65": "O66 1.76, O67 1.76, Cl68 2.26, Rh49 2.39, Rh50 2.82, Rh54 2.82", "Cl69": "Rh61 2.43, Rh57 2.43, Rh60 2.43"}, "bader_charges_e": {"Rh49": -0.26, "Mo65": 2.04, "Cl69": -0.41}, "moments_muB": {"cell": 1.66, "Rh49": -0.11, "Mo65": 0.01, "Cl69": -0.02}, "work_function_eV": 5.44, "dipole_e_Å": -0.12}], "positions_Å": {"the settled product": "Rh49 0.01 6.15 12.56; Rh50 -1.39 8.55 12.57; Rh54 1.40 8.54 12.57; Rh57 -5.39 6.21 12.52; Rh60 -4.02 3.82 12.53; Rh61 -2.67 6.19 12.52; Mo65 0.00 7.27 14.67; O66 1.43 8.29 14.68; O67 -1.42 8.32 14.67; Cl68 -0.03 5.70 16.29; Cl69 -4.03 5.41 14.37"}}], "other_sorts_that_were_searched": [{"sort": "scission of its Mo–O bond", "equation": "MoO₂Cl₂ → MoOCl₂* + O*", "outcome": "DFT followed it, but its top, its product or its rate was unsound, so its values are left out. As calculated it wasn't clearly faster than those that are given, though it might be."}], "rates": {"about": "Rates are by transition-state theory, from each named method's energies on r²SCAN+rVV10's structures, with a value for each temperature. The spread is the range of the methods' logarithms. rev-vdW-DF2 and optB88-vdW are close kin, so their agreement shows little. Gases are ideal, with their translation, rigid rotation, symmetry number and spin. Calculated vibrations are r²SCAN+rVV10's harmonic ones, of the whole molecule and of the surface's light atoms that it engages. A small imaginary one counts as real, and any under 50 cm⁻¹ is raised to that. Every site is taken to cover 0.2 nm², to match the calculated one, to ignore its neighbours and to trap each molecule that strikes it while it's empty. Desorption follows from that by detailed balance. “At once” marks a constant over kT/h, about 10¹³ s⁻¹, where this theory fails and no spread is given. A reaction's rate is how fast an unreacted site is converted for good, if that were its only reaction. A product can fall back until its by-product leaves, or until a further step uses it up, which is assumed to take a second. Only the time that a site spends unreacted is counted, so a rate can exceed that step's. A reaction with no barrier, whose product lies below the bound molecule, is taken straight from the gas, with no wait as that molecule, so its rate is an upper limit. The rate includes the wait for a molecule, so it can't exceed the collisions, and methods that all reach that limit may still differ on the barrier. Tunnelling, other conformers and a weakly bound molecule's free gliding are left out, so the spread isn't the whole error. These are single steps on an ideal face, and not rates of growth.", "celsius": [150, 250, 350, 450], "gas_pressure_Pa": 10, "log10_collisions_with_a_site_per_second": [4.3, 4.2, 4.2, 4.1], "the_whole_molecule": {"vibrations": "calculated", "entropy_of_adsorption_J_per_mol_K_at_250_C_and_1_bar": -177, "desorption": {"log10_prefactor_per_second_at_250_C": 17.3, "arrhenius_activation_energy_eV_at_250_C": {"r²SCAN+rVV10": 2.22, "rev-vdW-DF2": 1.71, "optB88-vdW": 1.7}, "log10_rate_constant_per_second": {"r²SCAN+rVV10": [-9.2, -4.1, -0.7, 1.8], "rev-vdW-DF2": [-3.1, 0.8, 3.4, 5.3], "optB88-vdW": [-3.0, 0.9, 3.5, 5.4], "spread": [6.2, 5.0, 4.2, 3.6]}}, "log10_share_of_sites_taken_if_it_did_not_react": {"r²SCAN+rVV10": [0.0, 0.0, 0.0, 0.0], "rev-vdW-DF2": [0.0, 0.0, -0.1, -1.2], "optB88-vdW": [0.0, 0.0, -0.1, -1.2], "spread": [0.0, 0.0, 0.1, 1.2]}}, "reactions": [{"equation": "MoO₂Cl₂ → MoO₂Cl* + Cl*", "note": "No barrier was found on the path to its product, so its rate is an upper limit.", "vibrations": "calculated", "log10_chance_that_a_colliding_molecule_reacts_before_it_leaves": {"r²SCAN+rVV10": [0.0, 0.0, 0.0, 0.0], "rev-vdW-DF2": [0.0, 0.0, 0.0, -0.2], "optB88-vdW": [0.0, 0.0, 0.0, -0.3], "spread": [0.0, 0.0, 0.0, 0.3]}, "log10_rate_per_site_per_second": {"r²SCAN+rVV10": [4.3, 4.2, 4.2, 4.1], "rev-vdW-DF2": [4.3, 4.2, 4.2, 3.9], "optB88-vdW": [4.3, 4.2, 4.2, 3.8], "spread": [0.0, 0.0, 0.0, 0.3]}}]}, "notes_on_the_results": {"doubts": ["In r²SCAN+rVV10 this slab is slightly lower with weak magnetic moments, which are probably an artefact of the functional."]}, "run_times": ["placing of the adsorbate's starts, by geometry alone: 3 s on 4 vCPUs (AMD EPYC).", "relaxations with a learned potential, and not DFT, 2 runs (69 atoms): 2 to 25 s each on one shared H100.", "anneals by molecular dynamics, and relaxations with a learned potential, and not DFT, 3 runs (69 atoms): 20 to 54 s each on one shared H100.", "search for poses with the learned potential PET-MAD-S 1.6.0 and D3 (69 atoms): 772 s on 16 vCPUs (Intel Xeon).", "r²SCAN+rVV10 relaxation, with the learned potential PET-MAD choosing the steps, 12 runs (64 to 69 atoms): 85 to 3,695 s each on 16 vCPUs (AMD EPYC, Intel Xeon).", "r²SCAN+rVV10 single point, with a search for lower electronic states, 9 runs (64 to 69 atoms): 480 to 1,549 s each on 16 vCPUs (AMD EPYC, Intel Xeon).", "r²SCAN+rVV10 relaxation of a molecule in the DFT code, with the learned potential PET-MAD choosing the steps (5 atoms): 22 s on 8 vCPUs (AMD EPYC).", "r²SCAN+rVV10 single point of a molecule in the DFT code, with a search for lower electronic states (5 atoms): 33 s on 8 vCPUs (AMD EPYC).", "search for the step's paths with the learned potential PET-MAD and D3(BJ), 2 runs (69 atoms): 1,413 to 3,682 s each on 16 vCPUs (AMD EPYC, Intel Xeon).", "r²SCAN+rVV10 search for saddles and their ends in the DFT code, with the learned potential PET-MAD choosing the steps, 2 runs (69 atoms): 1,728 to 17,037 s each on 32 vCPUs (AMD EPYC).", "rev-vdW-DF2 single point, with a search for lower electronic states, 6 runs (64 to 69 atoms): 222 to 1,067 s each on 16 vCPUs (AMD EPYC, Intel Xeon).", "optB88-vdW single point, with a search for lower electronic states, 6 runs (64 to 69 atoms): 217 to 946 s each on 16 vCPUs (AMD EPYC, Intel Xeon).", "RPBE single point, with a search for lower electronic states, 6 runs (64 to 69 atoms): 162 to 837 s each on 16 vCPUs (AMD EPYC, Intel Xeon).", "rev-vdW-DF2 single point of a molecule in the DFT code, with a search for lower electronic states (5 atoms): 16 s on 8 vCPUs (AMD EPYC).", "optB88-vdW single point of a molecule in the DFT code, with a search for lower electronic states (5 atoms): 15 s on 8 vCPUs (AMD EPYC).", "RPBE single point of a molecule in the DFT code, with a search for lower electronic states (5 atoms): 9 s on 8 vCPUs (AMD EPYC).", "search for the lowest product with the learned potential PET-MAD and D3(BJ) (69 atoms): 435 s on 16 vCPUs (AMD EPYC).", "r²SCAN+rVV10 search near a path's top in the DFT code, with the learned potential PET-MAD choosing the steps (69 atoms): 6,820 s on 16 vCPUs (AMD EPYC).", "r²SCAN+rVV10 force constants by finite differences in the DFT code, 2 runs (69 atoms): 5,960 to 9,084 s each on 16 vCPUs (Intel Xeon).", "r²SCAN+rVV10 force constants by finite differences in the DFT code (5 atoms): 143 s on 8 vCPUs (AMD EPYC)."]}